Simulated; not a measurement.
{"formula": "Nb3FeRu2", "space_group": "Cmmm", "property": "Bader charges", "method": {"name": "r²SCAN, with Bader's analysis of the density", "program": "our DFT code", "known_error": "In our tests on over 100 crystals, our DFT code's and VASP's mean charges of an element differed by 0.01 e in the median, and by about 0.3 e at most, in perchlorates, where our DFT code's match a calculation with all the electrons."}, "notes": ["Sites are numbered by element in the order of the structure's list, and are given only where an element's atoms differ by 0.05 e or more.", "A Bader charge is not an oxidation state: in a salt it's usually smaller, and in an alloy it also counts how the atoms share the space.", "Our own script averages the atoms' charges, and gives any maximum of the density on a bond between two like atoms of a non-metal or metalloid to those atoms.", "Electrons between the atoms, as in an electride, count as an atom's unless the density has a maximum there.", "The remaining notes are on the crystal's structure and ground state.", "r²SCAN puts the magnetic metals Cr, Fe and Co too low in energy beside many of their compounds, so one that has been made can seem unstable, most of all where that element is among its competing phases.", "r²SCAN can give a metal moments that are too large, or that the real one lacks, and can choose the wrong order."], "caution": "The crystal's structure or ground state is in some doubt; see the notes after the results.", "values": {"mean_charges_e": {"Nb": 1.0, "Fe": -0.52, "Ru": -1.23}, "charges_of_unlike_sites_e": {"Nb1": 1.07, "Nb2": 0.96, "Ru1": -1.39, "Ru2": -1.09, "Ru3": -1.23}, "mean_basin_volumes_Å3": {"Nb": 13.9, "Fe": 13.8, "Ru": 18.7}}, "structure": {"cell": {"a": 4.411, "b": 13.293, "c": 6.327}, "sites": [["Nb", "4k", 0, 0, 0.2468], ["Nb", "8n", 0, 0.3299, 0.2409], ["Fe", "4i", 0, 0.1634, 0], ["Ru", "2b", 0.5, 0, 0], ["Ru", "2c", 0.5, 0, 0.5], ["Ru", "4j", 0, 0.1651, 0.5]], "relaxed_in": "r²SCAN", "starting_structure": "a calculated one from the Alexandria database"}, "ground_state": {"method": "r²SCAN", "program": "our DFT code", "energy_above_hull_meV_per_atom": 55, "magnetic_order": "antiferromagnetic", "kind_of_order_is_decided_in_this_method": false}, "notes_on_the_results": {"notes": ["The remaining notes are on the crystal's structure and ground state.", "The magnetic order is undecided, since the lowest states are too close to rank with confidence."]}, "run_times": {"this_property": ["Our DFT code, r²SCAN single point with Bader charges (24 atoms, 270 k-points, spin-polarised): 2.7 min on 16 vCPUs (Intel Xeon)."]}}